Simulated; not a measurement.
{"material": "amorphous SiO₂/largely crystalline HfO₂ with an oxide layer of 75% Sr and 25% Pr", "family": "dipole layers between amorphous silica and largely crystalline hafnia", "design": {"dopant": "Sr", "codopant": "Pr", "share": 25}, "added_cations_1e14_per_cm2": {"Pr": 1.81, "Sr": 5.44}, "method": "Learned potentials made this structure. NEP89 quenched the two films, and PET-MAD relaxed them, and then, with every mass set to 25 u, melted the middle of the stack at 5000 K, held it at 3200 K for 4.5 ps, cooled it to 1400 K in 9 ps and then to 100 K, and relaxed it. r²SCAN in our DFT code at 500 eV (PAW, Γ point, dipole correction) then relaxed it for up to 12 steps, towards 0.12 eV/Å. Atoms tagged 0 stayed where the potentials put them, and those tagged 2 moved as one body. The undoped stacks' and crystalline oxides' values were calculated beforehand in our DFT code, with the same PAW files. A threshold shift is the vacuum step of a blank, which is the same stack with a layer of HfO₂, less this stack's. The learned potential is poor for open 4f shells, so it melted La in place of Pr, and only the DFT relaxation tells the two apart. There Pr is trivalent, with its 4f electrons held in the core, so their levels are left out of the gap.", "check_against_measurements": "This method missed its check: for six elements, differences between mean shifts were 0.32 V off, where 0.25 was allowed and predicting no change gives 0.44. That supports a large change's direction, and not its size. The other quantities are unchecked. No measured shift was compared for Pr. Measured with Sr alone, in other stacks: the most negative of five caps of unknown dose (Kirsch et al., Applied Physics Letters, 2008), whose shifts were 0.25 to 0.6 V in size (Sivasubramani et al., VLSI Symposium 2007).", "limits": "There is no silicon channel, gate metal or fixed charge, and the layer was put at the interface by hand. The potentials have no explicit long-range electrostatics. PET-MAD's energies favour large dipoles more than r²SCAN's do, so it probably exaggerates differences between layers. The slab's free faces can set its gap. The melt's height is fixed by an assumed volume for each oxide, which the added thickness mostly repeats.", "note": "This is one small glass. Its step scatters from glass to glass by 0.6 to 1.2 V, depending on the layer, so only the mean of many is a prediction. A state's shares are as our DFT code divides it among the atoms, and another division would give other shares.", "caution": "Some of these results are doubtful; see the notes after them.", "zero_of_the_shifts": "The blank only adds HfO₂ to HfO₂, which should shift nothing, yet its vacuum step lies 0.26 ± 0.05 V from that of the stack with no layer, for an unknown cause. So the zero of these shifts is unsure by about that much, and those from the blank were mostly more negative than the measured ones.", "threshold_shift_of_all_cells_V": {"mean": -0.888, "standard_error": 0.077, "cells": 127, "mean_from_the_stack_with_no_layer": -0.621}, "r2SCAN": {"vacuum_step_hafnia_less_silica_eV": 0.041, "slab_gap_eV": 3.765, "highest_filled_state_shares": {"O": 0.94, "Si": 0.0, "Hf": 0.04, "Pr": 0.01, "Sr": 0.01}, "lowest_empty_state_shares": {"O": 0.67, "Si": 0.2, "Hf": 0.01, "Pr": 0.01, "Sr": 0.11}, "threshold_shift_V": -1.668, "largest_force_left_eV_per_angstrom": 0.292, "dopants": {"Pr": {"effective_coordination_number": 6.22, "oxygen_bond_angstrom": 2.447, "share_of_its_oxygens_on_Si": 0.5, "share_of_its_oxygens_on_Hf": 0.57}, "Sr": {"effective_coordination_number": 4.75, "oxygen_bond_angstrom": 2.509, "share_of_its_oxygens_on_Si": 0.68, "share_of_its_oxygens_on_Hf": 0.41}}, "Si_O_Si_bridges": 41, "oxygens_on_one_Si": 15, "O_O_bonds": 0}, "structure_from_the_learned_potentials": {"cell_angstrom": [10.5, 10.5, 29.0], "elements": "O O O Si O Si Si Si O O O O O O Si O Si Si O O O O O O Si O Si O O Si Si Si O Si O O O Si Si O O O O O O O O Si O O O Si O Si O O O O O O Si O Si O Si O Si O Si O Si O O O O O O O Hf O O O O O O Hf Hf Hf O Hf O Hf O O Hf O O O O O O O O O O Hf O O Hf O O O O Hf O Hf Hf O O O O Hf O Hf O O Hf O O O Hf Hf O O Hf Hf Hf Hf O Hf Hf O O Hf O O O Pr Sr O Pr Sr Sr Sr O Sr O O Sr O O", "tags": "10100011111111100111100011000101010111110011101110101110000000100111000011211211212212221111122212121121122211221111222221211221111121222221222111111111111111111", "positions_angstrom": [[5.862, 7.747, 11.345], [4.009, 0.845, 5.654], [8.517, 3.544, 10.385], [4.506, 9.771, 5.768], [3.148, 3.468, 6.121], [2.521, 4.906, 6.717], [3.424, 4.771, 9.703], [8.134, 3.096, 8.782], [2.507, 0.743, 10.774], [9.209, 6.116, 11.0], [7.534, 4.531, 12.516], [9.234, 0.784, 11.564], [2.138, 4.343, 10.512], [9.23, 8.592, 12.12], [4.655, 3.627, 14.893], [4.399, 2.02, 8.014], [7.486, 9.611, 5.96], [5.56, 2.758, 8.911], [4.232, 9.712, 11.98], [4.684, 3.751, 9.841], [7.007, 10.05, 11.825], [7.993, 0.663, 5.819], [10.472, 0.589, 6.203], [8.596, 8.468, 5.546], [5.655, 9.348, 11.287], [6.801, 5.58, 10.188], [9.773, 7.464, 6.102], [3.448, 8.718, 5.057], [9.188, 4.302, 8.231], [3.482, 0.765, 12.057], [3.411, 1.947, 6.716], [8.036, 4.991, 11.091], [0.634, 7.739, 5.212], [10.342, 3.011, 14.848], [2.069, 1.305, 7.374], [4.705, 1.757, 12.201], [0.754, 7.042, 12.506], [8.587, 9.876, 11.294], [10.139, 7.342, 11.467], [3.247, 9.251, 18.178], [2.666, 6.396, 6.009], [0.243, 10.16, 8.599], [8.63, 9.223, 9.744], [6.722, 3.52, 8.0], [6.74, 0.73, 16.467], [9.349, 5.873, 6.029], [5.457, 9.758, 9.707], [2.414, 1.359, 14.861], [0.375, 8.018, 10.111], [8.902, 1.745, 8.097], [6.653, 1.957, 9.802], [9.834, 4.478, 6.742], [4.073, 6.183, 10.345], [8.914, 5.436, 16.135], [0.419, 3.542, 13.455], [1.863, 9.152, 6.898], [10.144, 7.732, 7.678], [6.03, 9.548, 5.187], [9.42, 3.087, 5.937], [0.948, 4.583, 6.891], [9.185, 1.55, 6.497], [3.348, 5.159, 8.075], [5.623, 6.65, 10.153], [7.209, 9.273, 7.523], [2.166, 7.961, 5.783], [4.749, 4.341, 16.344], [9.976, 8.754, 8.954], [7.565, 4.601, 15.963], [1.078, 0.036, 7.259], [4.611, 9.432, 7.366], [5.838, 8.989, 8.321], [5.655, 7.423, 8.709], [6.088, 9.17, 18.348], [0.82, 5.935, 18.404], [1.907, 4.219, 23.89], [6.001, 2.721, 14.656], [9.036, 9.486, 18.56], [4.346, 0.71, 23.94], [7.384, 2.516, 16.265], [3.316, 4.233, 20.048], [1.942, 2.472, 21.934], [6.209, 2.853, 18.06], [1.906, 0.719, 23.887], [7.159, 7.713, 23.891], [0.969, 2.694, 18.276], [5.784, 4.213, 22.417], [0.536, 4.215, 22.415], [8.452, 5.962, 23.515], [8.743, 2.563, 18.042], [7.376, 2.658, 19.679], [3.54, 0.715, 20.035], [2.239, 5.976, 19.84], [6.073, 6.024, 18.247], [4.349, 4.212, 23.941], [5.784, 0.711, 22.418], [9.597, 0.714, 23.943], [2.398, 0.822, 13.31], [1.944, 9.463, 21.933], [3.327, 2.668, 14.918], [9.6, 4.214, 23.94], [10.184, 4.294, 15.979], [8.619, 4.309, 19.931], [9.915, 2.466, 22.125], [0.782, 4.222, 20.331], [6.025, 4.187, 20.228], [8.45, 9.461, 23.516], [9.92, 9.467, 22.127], [4.667, 2.461, 22.127], [7.442, 9.283, 19.744], [3.595, 2.557, 18.173], [7.194, 5.964, 21.932], [9.918, 5.964, 22.121], [3.383, 7.708, 20.173], [4.648, 4.272, 18.397], [8.604, 7.452, 19.898], [10.211, 4.18, 18.602], [8.449, 2.464, 23.518], [4.669, 9.46, 22.125], [7.195, 9.458, 21.934], [7.158, 4.216, 23.888], [1.908, 7.712, 23.884], [4.734, 7.641, 18.581], [1.945, 5.96, 21.928], [10.128, 7.695, 18.507], [8.911, 6.732, 15.223], [4.669, 5.961, 22.124], [0.533, 0.717, 22.417], [6.08, 7.631, 20.324], [0.932, 0.604, 20.125], [0.807, 7.903, 20.134], [2.377, 9.61, 19.964], [2.304, 2.421, 19.763], [9.6, 7.712, 23.937], [6.764, 0.744, 20.025], [0.536, 7.713, 22.412], [5.787, 7.711, 22.418], [3.2, 5.961, 23.513], [3.199, 2.463, 23.516], [4.349, 7.711, 23.941], [7.342, 5.928, 19.798], [3.2, 9.46, 23.515], [7.192, 2.462, 21.935], [7.156, 0.712, 23.888], [2.704, 8.62, 16.239], [3.501, 6.001, 18.24], [8.981, 5.898, 17.736], [8.927, 2.211, 14.916], [6.929, 2.294, 12.37], [5.945, 6.306, 15.33], [4.498, 4.83, 13.846], [4.908, 0.648, 17.771], [2.723, 9.106, 9.869], [2.208, 5.394, 13.364], [10.353, 0.709, 17.606], [0.904, 1.796, 15.366], [10.411, 8.3, 14.483], [4.52, 7.864, 16.476], [0.72, 8.695, 17.038], [0.621, 2.474, 11.198], [2.11, 7.498, 14.804], [2.902, 0.116, 15.779]]}, "structure_after_r2SCAN": {"cell_angstrom": [10.5, 10.5, 29.0], "elements": "O O O Si O Si Si Si O O O O O O Si O Si Si O O O O O O Si O Si O O Si Si Si O Si O O O Si Si O O O O O O O O Si O O O Si O Si O O O O O O Si O Si O Si O Si O Si O Si O O O O O O O Hf O O O O O O Hf Hf Hf O Hf O Hf O O Hf O O O O O O O O O O Hf O O Hf O O O O Hf O Hf Hf O O O O Hf O Hf O O Hf O O O Hf Hf O O Hf Hf Hf Hf O Hf Hf O O Hf O O O Pr Sr O Pr Sr Sr Sr O Sr O O Sr O O", "tags": "10100011111111100111100011000101010111110011101110101110000000100111000011211211212212221111122212121121122211221111222221211221111121222221222111111111111111111", "positions_angstrom": [[6.089, 7.638, 11.312], [4.009, 0.845, 5.654], [8.57, 3.505, 10.378], [4.506, 9.771, 5.768], [3.148, 3.468, 6.121], [2.521, 4.906, 6.717], [3.538, 4.728, 9.667], [8.129, 3.073, 8.767], [2.753, 0.313, 10.706], [9.355, 6.039, 11.071], [7.61, 4.54, 12.505], [9.422, 0.711, 11.493], [2.302, 4.264, 10.528], [9.562, 8.52, 12.173], [5.222, 3.086, 14.764], [4.399, 2.02, 8.014], [7.486, 9.611, 5.96], [5.627, 2.758, 8.794], [4.574, 9.53, 12.102], [4.83, 3.768, 9.765], [7.27, 9.911, 11.899], [7.993, 0.663, 5.819], [10.472, 0.589, 6.203], [8.596, 8.468, 5.546], [5.933, 9.25, 11.283], [6.973, 5.552, 10.088], [9.773, 7.464, 6.102], [3.448, 8.718, 5.057], [9.188, 4.302, 8.231], [3.8, 0.544, 11.901], [3.411, 1.947, 6.716], [8.146, 4.952, 11.078], [0.634, 7.739, 5.212], [11.001, 2.557, 14.702], [2.069, 1.305, 7.374], [4.998, 1.568, 11.88], [1.15, 6.94, 12.243], [8.826, 9.761, 11.343], [10.339, 7.242, 11.423], [4.176, 8.708, 17.875], [2.666, 6.396, 6.009], [0.243, 10.16, 8.599], [8.735, 9.096, 9.815], [6.759, 3.531, 7.878], [7.469, 0.181, 16.057], [9.349, 5.873, 6.029], [5.722, 9.741, 9.748], [2.967, 0.865, 14.783], [0.47, 7.91, 10.033], [8.902, 1.745, 8.097], [6.793, 1.992, 9.64], [9.834, 4.478, 6.742], [4.214, 6.118, 10.376], [9.635, 4.916, 16.01], [1.078, 3.135, 13.332], [1.863, 9.152, 6.898], [10.144, 7.732, 7.678], [6.03, 9.548, 5.187], [9.42, 3.087, 5.937], [0.948, 4.583, 6.891], [9.185, 1.55, 6.497], [3.348, 5.159, 8.075], [5.774, 6.596, 10.099], [7.209, 9.273, 7.523], [2.166, 7.961, 5.783], [5.554, 3.835, 16.143], [10.066, 8.733, 8.951], [8.299, 4.094, 15.763], [1.078, 0.036, 7.259], [4.611, 9.432, 7.366], [5.838, 8.989, 8.321], [5.655, 7.423, 8.709], [7.015, 8.505, 18.047], [1.656, 5.292, 18.15], [2.884, 3.575, 23.636], [6.62, 2.274, 14.411], [9.906, 8.837, 18.312], [5.323, 0.066, 23.685], [8.094, 1.971, 16.003], [4.243, 3.635, 19.817], [2.919, 1.829, 21.679], [7.076, 2.227, 17.834], [2.883, 0.075, 23.632], [8.136, 7.07, 23.636], [1.864, 2.067, 18.046], [6.761, 3.57, 22.162], [1.513, 3.572, 22.16], [9.429, 5.318, 23.26], [9.594, 1.911, 17.762], [8.288, 2.033, 19.431], [4.478, 0.084, 19.83], [3.126, 5.36, 19.575], [6.933, 5.378, 18.041], [5.326, 3.568, 23.686], [6.76, 0.068, 22.163], [10.574, 0.071, 23.688], [2.781, 0.606, 13.183], [2.921, 8.82, 21.678], [4.022, 2.025, 15.017], [10.577, 3.57, 23.686], [10.908, 3.778, 15.878], [9.547, 3.65, 19.696], [10.892, 1.823, 21.87], [1.722, 3.583, 20.064], [6.972, 3.558, 19.983], [9.427, 8.818, 23.261], [10.897, 8.823, 21.872], [5.644, 1.818, 21.872], [8.323, 8.622, 19.501], [4.5, 1.935, 17.963], [8.171, 5.321, 21.677], [10.895, 5.321, 21.867], [4.322, 7.098, 19.865], [5.535, 3.676, 18.189], [9.524, 6.846, 19.747], [11.099, 3.532, 18.353], [9.426, 1.82, 23.263], [5.646, 8.817, 21.87], [8.172, 8.815, 21.679], [8.136, 3.572, 23.633], [2.885, 7.069, 23.63], [5.632, 6.998, 18.251], [2.922, 5.317, 21.674], [10.999, 7.044, 18.343], [9.751, 6.194, 15.076], [5.646, 5.318, 21.87], [1.51, 0.074, 22.162], [7.004, 6.998, 20.054], [1.868, -0.037, 19.859], [1.754, 7.248, 19.896], [3.34, 8.982, 19.706], [3.226, 1.813, 19.526], [10.577, 7.068, 23.682], [7.627, 0.103, 19.735], [1.513, 7.069, 22.158], [6.764, 7.068, 22.163], [4.177, 5.317, 23.258], [4.176, 1.82, 23.261], [5.326, 7.067, 23.686], [8.269, 5.302, 19.541], [4.177, 8.817, 23.26], [8.169, 1.819, 21.68], [8.133, 0.069, 23.633], [3.502, 8.01, 15.97], [4.344, 5.381, 17.974], [9.732, 5.334, 17.613], [9.576, 1.824, 14.614], [7.225, 2.148, 12.145], [6.7, 5.662, 14.797], [4.865, 4.208, 13.675], [5.846, 0.023, 17.671], [2.751, 8.28, 10.886], [2.668, 5.015, 13.129], [11.28, 0.062, 17.491], [1.486, 1.345, 15.297], [11.033, 7.985, 14.493], [5.305, 7.19, 16.133], [1.585, 8.009, 16.847], [0.987, 2.121, 11.086], [2.799, 7.19, 14.352], [3.369, -0.504, 15.525]]}, "notes_on_the_results": {"known_limit": "Where our DFT code holds a lanthanide's 4f shell in the core, it uses pslibrary's PAW files with an added f projector. That projector was set by agreement with VASP, so a repeat in VASP isn't wholly independent. "}, "run_times": ["melt and quench of 2 cells with the learned potential PET-MAD, 64 runs (161 atoms): 2,069 to 5,123 s each on 4 vCPUs (AMD EPYC, Intel Xeon).", "r²SCAN relaxation in our DFT code, 127 runs (161 atoms): 134 to 1,292 s each on 16 vCPUs (AMD EPYC, Intel Xeon).", "HSE06 single point in our DFT code, 4 runs (161 atoms): 418 to 782 s each on 16 vCPUs (AMD EPYC, Intel Xeon)."]}